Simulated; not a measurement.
{"formula": "SrMgAl", "space_group": "C2/m", "property": "relaxed structure and formation energy", "method": {"name": "r²SCAN", "program": "dft", "known_error": "On alloys and other crystals with few anions or none in our tests, it missed measured formation enthalpies by 0.05 eV per atom and volumes by 1.5% on average. Its competing phases and elements may have used any of our builds. Put on one zero, their energies agreed within 0.13 meV per atom in nine of ten, but about one magnetic run in fifty ended in another state."}, "notes": ["A learned potential took the relaxation's first steps, and DFT finished it. No distortion of lower symmetry was looked for, except any that an order of spins or orbitals brings, so the crystal may be unstable against one.", "The hull is built from a list of measured and predicted phases of these elements, in the same method. Most of those were relaxed by a learned potential and then loosely by DFT, which in a few left the potential's cell as it was.", "The states at the Fermi level are averaged over about 0.1 eV.", "The formation energy is relative to fcc Sr (ferromagnetic in r²SCAN, unlike the real metal; the moments lower that metal by about 8 meV per Sr atom), hcp Mg and fcc Al."], "structure": {"cell": {"a": 11.772, "b": 4.954, "c": 8.137, "beta": 132.91}, "sites": [["Sr", "4i", 0.0564, 0, 0.3067], ["Mg", "4i", 0.3211, 0, 0.9078], ["Al", "4i", 0.3519, 0, 0.3058]], "relaxed_in": "r²SCAN", "before_relaxation": {"source": "a calculated one from the Alexandria database", "space_group": "C2/m", "cell": {"a": 11.745, "b": 5.002, "c": 8.101, "beta": 133.27}, "sites": [["Sr", "4i", 0.0537, 0, 0.3035], ["Mg", "4i", 0.3231, 0, 0.9061], ["Al", "4i", 0.3498, 0, 0.3041]]}}, "values": {"formation_energy_eV_per_atom": -0.167, "energy_above_hull_meV_per_atom": 39, "cohesive_energy_eV_per_atom": 2.53, "band_gap_eV": 0.0, "states_at_fermi_level_per_eV_per_atom": 0.61, "unenhanced_sommerfeld_coefficient_mJ_per_K2_per_mol_of_atoms": 1.44, "density_g_per_cm3": 2.65, "volume_Å3_per_atom": 28.96, "magnetic_order": "none", "dimensions_of_bonding": 3, "is_polar": false, "nearest_neighbours_Å": {"Al–Al": 2.67, "Mg–Al": 2.91, "Sr–Al": 3.45}, "neighbours": {"Sr": "6 Al at 3.45 to 3.91 Å, 6 Mg at 3.48 to 3.83 Å and 4 Sr (3 at 4.16 and 1 at 4.20 Å)", "Mg": "3 Al (2 at 2.91 and 1 at 3.00 Å), 1 Mg at 3.37 Å and 6 Sr at 3.48 to 3.83 Å [2 more Mg at 3.82 Å]", "Al": "1 Al at 2.67 Å, 3 Mg (2 at 2.91 and 1 at 3.00 Å) and 6 Sr at 3.45 to 3.91 Å"}, "lowest_mixture_of_other_formulas": [{"formula": "SrAl2", "space_group": "Imma", "share_of_atoms": 0.5, "formation_energy_eV_per_atom": -0.3, "structure_is_from": "the Materials Project"}, {"formula": "SrMg2", "space_group": "P6_3/mmc", "share_of_atoms": 0.5, "formation_energy_eV_per_atom": -0.111, "structure_is_from": "the Materials Project"}], "energy_above_that_mixture_meV_per_atom": 39}, "notes_on_the_results": {"notes": ["Another structure of this formula, one from Alexandria in space group Imma, lies 3 meV per atom below the crystal, which counts as a tie, and its volume is about 7% smaller.", "No moments survive from a start with parallel spins."]}, "run_times": {"relaxation_and_ground_state": ["The learned potential PET-MAD, first guess at the structure, which DFT may not use (6 atoms): 9 s on 4 vCPUs (AMD EPYC).", "r²SCAN single point, 4 runs (6 atoms): from 9 s (180 k-points, light settings) to 18 s (180 k-points, spin-polarised, light settings) on 4 vCPUs (Intel Xeon), summing to 55 s.", "r²SCAN relaxation (6 atoms, 256 k-points, 6 steps): 17 s on 16 vCPUs (Intel Xeon).", "r²SCAN single point with band energies (6 atoms, 256 k-points, bands at 362 k-points): 9 s on 16 vCPUs (Intel Xeon).", "Together these used 11 vCPU-minutes."]}}